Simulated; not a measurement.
{"film": "amorphous In–Ga–Zn oxide (In:Ga:Zn = 2:1:1)", "defect": "an oxygen vacancy", "method": "Plane-wave PAW DFT in VASP 6.6.1, with the potentials In_d, Ga_d_GW, Zn, O and H, at 450 eV, in a periodic amorphous cell of about 72 metal atoms, made self-consistent at the one k-point (¼, ¼, ¼). Each run begins with a rough one in PBEsol, which in a charged cell gives a BRMIX warning, as it starts from neutral atoms. Every run is a single point at a structure that r²SCAN relaxed in our DFT code, in a cell that a learned potential had quenched. A defect's structure is a minimum from a search about one site. It needn't be the lowest there, nor its charge the stable one. The cell has one defect for about 100 O, and a uniform background cancels any charge. Its O are matched to the perfect film's by the least movement, which also names any vacant site, and a distance from the defect is from the nearest of that site and its H. The O K edge is the absorption of X-rays by one O's 1s electron, in the dipole approximation, as the mean of three polarisations. The cell is made self-consistent, without spin, with a whole 1s electron or half of one taken from that O and from the cell, in the meta-GGA r²SCAN or LAK. With that density held, the empty levels are found at four special k-points. A line's energy is its level, plus the cost in total energy of the whole hole in the same functional, plus one constant for each method, which puts crystalline ZnO's highest peak at 537.6 eV, the median of seven published spectra, which span 1.1 eV. Lines are Gaussians, 1 eV wide at half height, and there are no vibrations or excitations of a second electron. Everything is for 528 to 548 eV. The edge is where the cross-section first reaches 0.25 Mb, the mean energy is weighted by it, and a peak is a maximum that stands out by 3% of the highest. An initial-state shift is the depth of r²SCAN's 1s level with no hole, less the mean in the perfect cell. For that, the levels of the half of the atoms that lie furthest from the defect are aligned with the perfect cell's. The O is the hydroxyl's, or at a vacancy the one within 4 Å whose level the vacancy changes most, up or down. It's compared with the O at the same site of the perfect film. A film's spectrum would be the mean over all its O. The initial-state shifts aren't corrected for the charged defect's periodic images or background. In, Ga and Zn count as bonded to O within 2.65, 2.35 and 2.5 Å, and to H within 2.45, 2.2 and 2.25, and H to O within 1.3.", "film's_making": "The film is modelled by 8 cubic, periodic and stoichiometric cells of 171 atoms, with no surface and no hydrogen of their own. A learned potential cooled each from a melt, at 10 K/ps from 1,900 to 700 K, at no pressure. r²SCAN relaxed the cells to zero pressure, though a cube keeps a shear stress of about 1 GPa, and aged them: it put a vacancy (neutral, and +2) or a proton at each O, or a hydride beside each metal atom, relaxed, undid that and relaxed again, and kept any form that was over 0.04 eV lower with no O–O or metal–metal bond. A wider search can still find lower ones. A sputtered or ALD film isn't made so, and its structure may differ.", "known_errors": "At three sites in r²SCAN with a whole hole, a 3×3×3 mesh in place of the four k-points changed the cross-section by 1% on average, and moved the edge and peaks by at most 0.1 eV, though a faint peak can come or go. No larger cell was tried, and no second code has repeated a spectrum.", "lab_check": "Six measured peaks of crystalline β-Ga₂O₃, In₂O₃ and Mg(OH)₂ were compared with our nearest ones. On the scale that we had fixed beforehand, from the highest peaks of ZnO and MgO, r²SCAN's with a whole hole were 1.0 eV off on average, or 30% of the peaks' spacing, which misses our bar of 15%. That matched different peaks of MgO, so after seeing the spectra we set the scale here on ZnO alone. On it the miss is 0.5 eV (15%) with a whole hole in either functional, which is no fresh test. Half a hole does as well on the oxides, but gives no separate first peak in the hydroxide. The heights weren't checked, and we found no measured spectrum of a film like these or of a defect.", "series": "O K edges: oxygen vacancies in amorphous In–Ga–Zn oxide (In:Ga:Zn = 2:1:1)", "cell": {"name": "cell 3, site 146, from a later search", "atoms_with_no_defect": "In36 Ga18 Zn18 O99", "side_Å": 13.0, "film's_density_g/cm³": 6.1}, "charge": "+2", "metals_about_the_vacant_site_in_the_perfect_film": "InGa2Zn", "atoms_within_4_Å_of_the_defect_or_described_below,_by_their_numbers_in_this_cell,_xyz_in_Å": "the vacant site: 0.00 0.00 0.00; O 102: 0.99 1.80 -0.32; Ga 44: 0.56 0.82 -1.85; Ga 46: 0.79 1.49 1.51; O 159: -1.02 1.32 1.79; O 78: 0.74 -1.10 -2.21; In 18: -2.57 0.51 0.60; O 128: 2.17 0.26 1.94; O 108: -2.72 -0.95 -0.91; O 76: -1.11 1.36 -2.48; Ga 36: 0.87 -2.68 -1.15; Zn 56: 1.87 -1.62 1.78; O 120: 2.31 -2.07 -0.11; O 152: -2.27 -1.38 1.80; Zn 67: -2.18 -2.49 0.14; O 144: -0.42 -3.31 -0.02; Zn 70: 3.33 -0.49 -0.46; O 151: 0.48 -2.47 2.75; O 83: 1.76 1.12 -3.20; Zn 62: -2.19 2.83 -1.52", "about_this_form": ["The film doesn't go back once this defect is undone, so its changes include a lasting rearrangement."], "O": "atom 108", "is": "the most changed O within 4 Å", "neighbours_(and_how_many_O_each_metal_has)": "Ga at 1.83 Å (4 O), Zn at 1.94 Å (4 O), In at 2.11 Å (5 O)", "from_the_defect_Å": 3.02, "in_the_perfect_film": "Ga at 1.82 Å (4 O), Zn at 1.91 Å (4 O), In at 2.18 Å (6 O)", "moved_from_there_Å": 0.15, "initial-state_shift_in_r²SCAN_eV": 0.16, "of_which_the_change_from_the_perfect_film_eV": 0.43, "absorption_in_the_perfect_film": {"cross-section_in_Mb_at_every_0.5_eV_from_528_eV": {"r²SCAN, whole hole": "0.00 0.00 0.00 0.00 0.00 0.02 0.05 0.14 0.29 0.49 0.69 0.81 0.85 0.85 0.87 0.89 0.76 0.65 0.71 0.82 0.93 0.90 0.75 0.63 0.56 0.51 0.49 0.44 0.36 0.31 0.29 0.28 0.27 0.27 0.29 0.32 0.37 0.41 0.39 0.35 0.36", "r²SCAN, half a hole": "0.00 0.00 0.00 0.00 0.02 0.05 0.10 0.18 0.28 0.44 0.63 0.77 0.79 0.74 0.85 0.95 0.84 0.76 0.79 0.92 1.13 1.15 1.00 0.88 0.80 0.75 0.68 0.55 0.45 0.41 0.36 0.33 0.32 0.32 0.33 0.38 0.45 0.44 0.39 0.39 0.43", "LAK, whole hole": "0.00 0.00 0.00 0.00 0.00 0.02 0.06 0.16 0.33 0.53 0.72 0.82 0.84 0.84 0.83 0.81 0.71 0.64 0.71 0.80 0.88 0.83 0.69 0.59 0.53 0.49 0.48 0.44 0.36 0.31 0.29 0.28 0.27 0.27 0.28 0.31 0.36 0.40 0.38 0.35 0.35"}, "peaks_in_eV_(and_Mb)": {"r²SCAN, whole hole": "535.3 (0.89), 538.2 (0.94), 546.5 (0.41)", "r²SCAN, half a hole": "533.8 (0.80), 535.4 (0.95), 538.3 (1.17), 546.1 (0.45)", "LAK, whole hole": "534.2 (0.85), 538.1 (0.88), 546.5 (0.40)"}, "edge_eV": {"r²SCAN, whole hole": 531.88, "r²SCAN, half a hole": 531.86, "LAK, whole hole": 531.79}, "mean_energy_eV": {"r²SCAN, whole hole": 538.47, "r²SCAN, half a hole": 538.76, "LAK, whole hole": 538.42}}, "absorption_with_the_defect": {"cross-section_in_Mb_at_every_0.5_eV_from_528_eV": {"r²SCAN, whole hole": "0.00 0.00 0.00 0.00 0.00 0.02 0.08 0.17 0.32 0.53 0.72 0.85 0.93 0.89 0.80 0.79 0.78 0.68 0.63 0.67 0.76 0.88 0.80 0.64 0.53 0.45 0.44 0.45 0.43 0.37 0.34 0.34 0.34 0.32 0.32 0.34 0.36 0.39 0.38 0.33 0.31", "r²SCAN, half a hole": "0.00 0.00 0.00 0.00 0.01 0.05 0.12 0.22 0.34 0.47 0.64 0.81 0.91 0.87 0.81 0.85 0.87 0.81 0.77 0.73 0.89 1.13 1.09 0.88 0.67 0.59 0.62 0.59 0.51 0.45 0.43 0.42 0.40 0.40 0.41 0.42 0.43 0.42 0.38 0.35 0.35", "LAK, whole hole": "0.00 0.00 0.00 0.00 0.01 0.03 0.09 0.19 0.37 0.60 0.77 0.87 0.91 0.84 0.74 0.73 0.74 0.66 0.61 0.64 0.73 0.84 0.75 0.61 0.52 0.43 0.42 0.44 0.42 0.36 0.32 0.33 0.33 0.32 0.32 0.33 0.36 0.38 0.36 0.32 0.31"}, "peaks_in_eV_(and_Mb)": {"r²SCAN, whole hole": "534.1 (0.93), 538.6 (0.88), 546.6 (0.39)", "r²SCAN, half a hole": "534.1 (0.91), 535.8 (0.87), 538.6 (1.16), 546.2 (0.43)", "LAK, whole hole": "533.9 (0.91), 538.5 (0.84), 546.5 (0.38)"}, "edge_eV": {"r²SCAN, whole hole": 531.8, "r²SCAN, half a hole": 531.63, "LAK, whole hole": 531.71}, "mean_energy_eV": {"r²SCAN, whole hole": 538.48, "r²SCAN, half a hole": 538.73, "LAK, whole hole": 538.4}}, "change_from_the_perfect_film_eV": {"edge": {"r²SCAN, whole hole": -0.08, "r²SCAN, half a hole": -0.22, "LAK, whole hole": -0.09}, "mean energy": {"r²SCAN, whole hole": 0.01, "r²SCAN, half a hole": -0.02, "LAK, whole hole": -0.01}}, "run_times": ["r²SCAN ground state, with core levels and field gradients, in VASP, 2 runs (170 to 171 atoms): 623 to 788 s each on 16 vCPUs (Intel Xeon).", "r²SCAN single point with a core hole, and its absorption at that density, in VASP, 2 runs (170 to 171 atoms): 1,896 to 2,224 s each on 16 vCPUs (AMD EPYC, Intel Xeon).", "r²SCAN single point with half a core hole, and its absorption at that density, in VASP, 2 runs (170 to 171 atoms): 2,177 to 2,208 s each on 16 vCPUs (AMD EPYC).", "LAK single point with a core hole, and its absorption at that density, in VASP, 2 runs (170 to 171 atoms): 1,994 to 3,017 s each on 16 vCPUs (Intel Xeon).", "LAK ground state, with core levels and field gradients, in VASP, 2 runs (170 to 171 atoms): 622 to 1,068 s each on 16 vCPUs (AMD EPYC)."]}